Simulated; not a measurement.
{"material": "amorphous Hf₀.₈Al₀.₂O₁.₁₆N₀.₅ on 4H-SiC", "family": "amorphous insulators on GaN and silicon carbide", "design": {"channel": "4H-SiC", "host": "Hf", "guest": "Al", "share": 0.2, "nitrogen": 0.3}, "what": "one periodic stack of amorphous Hf₀.₈Al₀.₂O₁.₁₆N₀.₅ and 4H-SiC(0001), with two interfaces", "formula": "Al8Hf30C120H24N22O51Si120", "method": "Quenched from the melt with the learned potential PET-MAD, and partly relaxed in r²SCAN with the channel's inner planes held. The barriers use this stack's line-up, HSE06 edges for the channel, and dielectric-dependent PBE0 edges for the vibrating glass. The channel is two mirrored halves, whose backs are capped with hydrogen and face each other across a gap.", "check_against_measurements": {"summary": "Barriers for holes were compared with 18 photoemission values from three groups, mostly of simple oxides on GaN. A change of insulator within one group's values was 0.63 eV off, against 1.03 eV for predicting no change, but among the metal oxides alone it was hardly better than predicting no change. Barriers for electrons failed the same check (1.6 eV off, no better than no change), and oxynitrides, the interface's own dipole and the other properties are unchecked.", "properties": {"barrier for holes": {"bar": "missed, with an error in a change of 0.63 eV, where 0.5 was allowed and predicting no change gives 1.03", "least_change_taken_as_resolved": "0.65 eV"}}, "failed": {"barrier for electrons": "an error in a change of 1.63 eV, against a bar of 0.50 and 1.60 for predicting no change"}}, "known_limit": "Against 12 measured cases on GaN and SiC, ten of this method's conduction edges were within about 0.8 eV, as often high as low. MgO's was about 3 eV too low, and that of an oxide of Al and Ti 1.5 eV too high. So a change in the barrier for electrons between insulators was no better than predicting none.", "caveats": ["By our own rule, a cell is partly crystallised if its cations' strongest Bragg peak is over half a perfect crystal's. Glassy ones have 0.15 to 0.4 of it, and some lie between.", "The hybrid's gaps of these glasses can miss those of real films by about 2 eV either way. Silica's is 9.9 eV against a measured 8.9 (Afanas'ev and Stesmans, 2000), and MgO's barriers on GaN are 2.3 eV for holes and 0.1 for electrons, against a measured 1.2 and 2.8 (Supardan and colleagues, 2019)."], "against_photoemission": "This very pair wasn't compared. In the check's HfO₂ on 4H-SiC, the insulator's conduction edge over the channel's valence edge is 0.23 eV above one group's measured value, and the barrier for holes is 0.57 eV above one group's measured value. Nitrogen moves the valence edge, and this design may miss by another amount.", "quench_ps": 13.8, "partly_crystallised": false, "strongest_bragg_peak_of_the_cations": 0.292, "barriers_ev": {"electrons": -0.167, "holes": 1.364}, "r2scan_gap_at_one_k_point_ev": 2.21, "largest_force_left_ev_angstrom": 0.11, "structure_from_learned_potential": {"lattice_angstrom": [[9.228, 5.328, 0.0], [-9.228, 5.328, 0.0], [0.0, 0.0, 43.812]], "sites_fractional": [["Si", 0.0033, 0.4973, 0.6252], ["Si", 0.1681, 0.835, 0.6263], ["Si", 0.9985, 0.9987, 0.6265], ["Si", 0.1723, 0.3354, 0.6249], ["Si", 0.3342, 0.6689, 0.625], ["Si", 0.3377, 0.1672, 0.627], ["Si", 0.502, 0.501, 0.6247], ["Si", 0.6669, 0.8326, 0.6257], ["Si", 0.4992, 0.0021, 0.627], ["Si", 0.6723, 0.3358, 0.6271], ["Si", 0.8391, 0.6675, 0.6252], ["Si", 0.8332, 0.1621, 0.6265], ["C", 0.1665, 0.6668, 0.6115], ["C", 0.335, 0.0013, 0.6115], ["C", 0.1696, 0.1661, 0.6127], ["C", 0.3365, 0.5023, 0.6106], ["C", 0.5013, 0.8364, 0.612], ["C", 0.5033, 0.3339, 0.6121], ["C", 0.6694, 0.6667, 0.6117], ["C", 0.8332, 0.9986, 0.6109], ["C", 0.668, 0.1669, 0.6124], ["C", 0.8368, 0.4991, 0.6111], ["C", 0.0025, 0.8352, 0.6113], ["C", 0.0014, 0.3301, 0.6116], ["Si", 0.1663, 0.6668, 0.5682], ["Si", 0.3337, 0.0005, 0.5683], ["Si", 0.167, 0.1661, 0.5687], ["Si", 0.3338, 0.5003, 0.5677], ["Si", 0.5004, 0.8346, 0.5684], ["Si", 0.5006, 0.3331, 0.5685], ["Si", 0.6671, 0.6668, 0.5682], ["Si", 0.8331, 0.9998, 0.5681], ["Si", 0.6668, 0.1667, 0.5687], ["Si", 0.8338, 0.4996, 0.5681], ["Si", 0.0004, 0.8339, 0.5683], ["Si", 0.9999, 0.3325, 0.5682], ["C", 0.1667, 0.5, 0.5538], ["C", 0.3333, 0.8333, 0.5538], ["C", 0.1667, 1.0, 0.5538], ["C", 0.3333, 0.3333, 0.5538], ["C", 0.5, 0.6667, 0.5538], ["C", 0.5, 0.1667, 0.5538], ["C", 0.6667, 0.5, 0.5538], ["C", 0.8333, 0.8333, 0.5538], ["C", 0.6667, 1.0, 0.5538], ["C", 0.8333, 0.3333, 0.5538], ["C", 0.0, 0.6667, 0.5538], ["C", 0.0, 0.1667, 0.5538], ["Si", 0.1667, 0.5, 0.5106], ["Si", 0.3333, 0.8333, 0.5106], ["Si", 0.1667, 1.0, 0.5106], ["Si", 0.3333, 0.3333, 0.5106], ["Si", 0.5, 0.6667, 0.5106], ["Si", 0.5, 0.1667, 0.5106], ["Si", 0.6667, 0.5, 0.5106], ["Si", 0.8333, 0.8333, 0.5106], ["Si", 0.6667, 1.0, 0.5106], ["Si", 0.8333, 0.3333, 0.5106], ["Si", 0.0, 0.6667, 0.5106], ["Si", 0.0, 0.1667, 0.5106], ["C", 0.1667, 0.6667, 0.4962], ["C", 0.3333, 0.0, 0.4962], ["C", 0.1667, 0.1667, 0.4962], ["C", 0.3333, 0.5, 0.4962], ["C", 0.5, 0.8333, 0.4962], ["C", 0.5, 0.3333, 0.4962], ["C", 0.6667, 0.6667, 0.4962], ["C", 0.8333, 0.0, 0.4962], ["C", 0.6667, 0.1667, 0.4962], ["C", 0.8333, 0.5, 0.4962], ["C", 0.0, 0.8333, 0.4962], ["C", 0.0, 0.3333, 0.4962], ["Si", 0.1667, 0.6667, 0.4531], ["Si", 0.3333, 0.0, 0.4531], ["Si", 0.1667, 0.1667, 0.4531], ["Si", 0.3333, 0.5, 0.4531], ["Si", 0.5, 0.8333, 0.4531], ["Si", 0.5, 0.3333, 0.4531], ["Si", 0.6667, 0.6667, 0.4531], ["Si", 0.8333, 0.0, 0.4531], ["Si", 0.6667, 0.1667, 0.4531], ["Si", 0.8333, 0.5, 0.4531], ["Si", 0.0, 0.8333, 0.4531], ["Si", 0.0, 0.3333, 0.4531], ["C", 1.0, 0.5, 0.4388], ["C", 0.1667, 0.8333, 0.4388], ["C", 0.0, 0.0, 0.4388], ["C", 0.1667, 0.3333, 0.4388], ["C", 0.3333, 0.6667, 0.4388], ["C", 0.3333, 0.1667, 0.4388], ["C", 0.5, 0.5, 0.4388], ["C", 0.6667, 0.8333, 0.4388], ["C", 0.5, 1.0, 0.4388], ["C", 0.6667, 0.3333, 0.4388], ["C", 0.8333, 0.6667, 0.4388], ["C", 0.8333, 0.1667, 0.4388], ["Si", 1.0, 0.5, 0.3956], ["Si", 0.1667, 0.8333, 0.3956], ["Si", 0.0, 0.0, 0.3956], ["Si", 0.1667, 0.3333, 0.3956], ["Si", 0.3333, 0.6667, 0.3956], ["Si", 0.3333, 0.1667, 0.3956], ["Si", 0.5, 0.5, 0.3956], ["Si", 0.6667, 0.8333, 0.3956], ["Si", 0.5, 1.0, 0.3956], ["Si", 0.6667, 0.3333, 0.3956], ["Si", 0.8333, 0.6667, 0.3956], ["Si", 0.8333, 0.1667, 0.3956], ["C", 0.1667, 0.6667, 0.3812], ["C", 0.3333, 0.0, 0.3812], ["C", 0.1667, 0.1667, 0.3812], ["C", 0.3333, 0.5, 0.3812], ["C", 0.5, 0.8333, 0.3812], ["C", 0.5, 0.3333, 0.3812], ["C", 0.6667, 0.6667, 0.3812], ["C", 0.8333, 0.0, 0.3812], ["C", 0.6667, 0.1667, 0.3812], ["C", 0.8333, 0.5, 0.3812], ["C", 0.0, 0.8333, 0.3812], ["C", 0.0, 0.3333, 0.3812], ["H", 0.1667, 0.6667, 0.3568], ["H", 0.3333, 0.0, 0.3568], ["H", 0.1667, 0.1667, 0.3568], ["H", 0.3333, 0.5, 0.3568], ["H", 0.5, 0.8333, 0.3568], ["H", 0.5, 0.3333, 0.3568], ["H", 0.6667, 0.6667, 0.3568], ["H", 0.8333, 0.0, 0.3568], ["H", 0.6667, 0.1667, 0.3568], ["H", 0.8333, 0.5, 0.3568], ["H", 0.0, 0.8333, 0.3568], ["H", 0.0, 0.3333, 0.3568], ["Si", 0.9987, 0.5055, 0.0003], ["Si", 0.1659, 0.8383, 0.0001], ["Si", 0.9966, 0.0019, 0.9989], ["Si", 0.1644, 0.3363, 0.9994], ["Si", 0.3298, 0.6671, 0.9996], ["Si", 0.3312, 0.1684, 0.0004], ["Si", 0.4939, 0.5017, 0.9986], ["Si", 0.6639, 0.8378, 0.0], ["Si", 0.4992, 0.0047, 0.0003], ["Si", 0.665, 0.3391, 0.9991], ["Si", 0.8283, 0.6686, 0.0001], ["Si", 0.8303, 0.1691, 0.9998], ["C", 0.1656, 0.6704, 0.0142], ["C", 0.3332, 0.0032, 0.0146], ["C", 0.1632, 0.1677, 0.0135], ["C", 0.3304, 0.5013, 0.0145], ["C", 0.4978, 0.8364, 0.0139], ["C", 0.4983, 0.3373, 0.0139], ["C", 0.6621, 0.6694, 0.0135], ["C", 0.8308, 0.0027, 0.0139], ["C", 0.6655, 0.1714, 0.0138], ["C", 0.8307, 0.5033, 0.0144], ["C", 0.9965, 0.8353, 0.0136], ["C", 0.997, 0.3355, 0.0134], ["Si", 0.1666, 0.6673, 0.0573], ["Si", 0.3336, 0.0005, 0.0576], ["Si", 0.166, 0.1668, 0.0571], ["Si", 0.3331, 0.5, 0.0573], ["Si", 0.4997, 0.8338, 0.0573], ["Si", 0.5, 0.3344, 0.0571], ["Si", 0.6656, 0.667, 0.0572], ["Si", 0.833, 0.0004, 0.0573], ["Si", 0.6666, 0.1677, 0.0573], ["Si", 0.8328, 0.5006, 0.0574], ["Si", 0.9993, 0.8336, 0.0571], ["Si", 0.9996, 0.3337, 0.0571], ["C", 0.1667, 0.5, 0.0717], ["C", 0.3333, 0.8333, 0.0717], ["C", 0.1667, 1.0, 0.0717], ["C", 0.3333, 0.3333, 0.0717], ["C", 0.5, 0.6667, 0.0717], ["C", 0.5, 0.1667, 0.0717], ["C", 0.6667, 0.5, 0.0717], ["C", 0.8333, 0.8333, 0.0717], ["C", 0.6667, 1.0, 0.0717], ["C", 0.8333, 0.3333, 0.0717], ["C", 0.0, 0.6667, 0.0717], ["C", 0.0, 0.1667, 0.0717], ["Si", 0.1667, 0.5, 0.1149], ["Si", 0.3333, 0.8333, 0.1149], ["Si", 0.1667, 1.0, 0.1149], ["Si", 0.3333, 0.3333, 0.1149], ["Si", 0.5, 0.6667, 0.1149], ["Si", 0.5, 0.1667, 0.1149], ["Si", 0.6667, 0.5, 0.1149], ["Si", 0.8333, 0.8333, 0.1149], ["Si", 0.6667, 1.0, 0.1149], ["Si", 0.8333, 0.3333, 0.1149], ["Si", 0.0, 0.6667, 0.1149], ["Si", 0.0, 0.1667, 0.1149], ["C", 0.1667, 0.6667, 0.1293], ["C", 0.3333, 0.0, 0.1293], ["C", 0.1667, 0.1667, 0.1293], ["C", 0.3333, 0.5, 0.1293], ["C", 0.5, 0.8333, 0.1293], ["C", 0.5, 0.3333, 0.1293], ["C", 0.6667, 0.6667, 0.1293], ["C", 0.8333, 0.0, 0.1293], ["C", 0.6667, 0.1667, 0.1293], ["C", 0.8333, 0.5, 0.1293], ["C", 0.0, 0.8333, 0.1293], ["C", 0.0, 0.3333, 0.1293], ["Si", 0.1667, 0.6667, 0.1724], ["Si", 0.3333, 0.0, 0.1724], ["Si", 0.1667, 0.1667, 0.1724], ["Si", 0.3333, 0.5, 0.1724], ["Si", 0.5, 0.8333, 0.1724], ["Si", 0.5, 0.3333, 0.1724], ["Si", 0.6667, 0.6667, 0.1724], ["Si", 0.8333, 0.0, 0.1724], ["Si", 0.6667, 0.1667, 0.1724], ["Si", 0.8333, 0.5, 0.1724], ["Si", 0.0, 0.8333, 0.1724], ["Si", 0.0, 0.3333, 0.1724], ["C", 1.0, 0.5, 0.1867], ["C", 0.1667, 0.8333, 0.1867], ["C", 0.0, 0.0, 0.1867], ["C", 0.1667, 0.3333, 0.1867], ["C", 0.3333, 0.6667, 0.1867], ["C", 0.3333, 0.1667, 0.1867], ["C", 0.5, 0.5, 0.1867], ["C", 0.6667, 0.8333, 0.1867], ["C", 0.5, 1.0, 0.1867], ["C", 0.6667, 0.3333, 0.1867], ["C", 0.8333, 0.6667, 0.1867], ["C", 0.8333, 0.1667, 0.1867], ["Si", 1.0, 0.5, 0.2299], ["Si", 0.1667, 0.8333, 0.2299], ["Si", 0.0, 0.0, 0.2299], ["Si", 0.1667, 0.3333, 0.2299], ["Si", 0.3333, 0.6667, 0.2299], ["Si", 0.3333, 0.1667, 0.2299], ["Si", 0.5, 0.5, 0.2299], ["Si", 0.6667, 0.8333, 0.2299], ["Si", 0.5, 1.0, 0.2299], ["Si", 0.6667, 0.3333, 0.2299], ["Si", 0.8333, 0.6667, 0.2299], ["Si", 0.8333, 0.1667, 0.2299], ["C", 0.1667, 0.6667, 0.2443], ["C", 0.3333, 0.0, 0.2443], ["C", 0.1667, 0.1667, 0.2443], ["C", 0.3333, 0.5, 0.2443], ["C", 0.5, 0.8333, 0.2443], ["C", 0.5, 0.3333, 0.2443], ["C", 0.6667, 0.6667, 0.2443], ["C", 0.8333, 0.0, 0.2443], ["C", 0.6667, 0.1667, 0.2443], ["C", 0.8333, 0.5, 0.2443], ["C", 0.0, 0.8333, 0.2443], ["C", 0.0, 0.3333, 0.2443], ["H", 0.1667, 0.6667, 0.2687], ["H", 0.3333, 0.0, 0.2687], ["H", 0.1667, 0.1667, 0.2687], ["H", 0.3333, 0.5, 0.2687], ["H", 0.5, 0.8333, 0.2687], ["H", 0.5, 0.3333, 0.2687], ["H", 0.6667, 0.6667, 0.2687], ["H", 0.8333, 0.0, 0.2687], ["H", 0.6667, 0.1667, 0.2687], ["H", 0.8333, 0.5, 0.2687], ["H", 0.0, 0.8333, 0.2687], ["H", 0.0, 0.3333, 0.2687], ["O", 0.337, 0.1705, 0.9632], ["N", 0.4901, 0.1798, 0.9005], ["N", 0.7995, 0.8452, 0.8998], ["Al", 0.8109, 0.6603, 0.7446], ["Hf", 0.8682, 0.5272, 0.6904], ["Hf", 0.5068, 0.858, 0.7466], ["O", 0.7016, 0.522, 0.7148], ["N", 0.0551, 0.3651, 0.7721], ["Hf", 0.6826, 0.1914, 0.9317], ["Al", 0.7552, 0.1592, 0.8273], ["Hf", 0.0193, 0.3126, 0.6912], ["O", 0.2679, 0.6917, 0.7587], ["N", 0.3332, 0.6656, 0.9608], ["O", 0.1647, 0.8828, 0.7682], ["O", 0.4928, 0.4955, 0.6632], ["N", 0.4459, 0.3779, 0.8447], ["O", 0.8386, 0.3559, 0.909], ["O", 0.3361, 0.6685, 0.6619], ["O", 0.9891, 0.7214, 0.9126], ["Hf", 0.1757, 0.5539, 0.7933], ["Hf", 0.0538, 0.7904, 0.8101], ["O", 0.1696, 0.5189, 0.8982], ["N", 0.6814, 0.3444, 0.667], ["Al", 0.7966, 0.8933, 0.8079], ["Al", 0.3046, 0.418, 0.832], ["Hf", 0.6687, 0.1578, 0.6934], ["O", 0.4905, 0.0151, 0.6655], ["O", 0.6664, 0.8441, 0.9608], ["O", 0.0606, 0.733, 0.8567], ["O", 0.8178, 0.1564, 0.9612], ["N", 0.6473, 0.0109, 0.9047], ["Hf", 0.6304, 0.5258, 0.8618], ["Hf", 0.9788, 0.8545, 0.8771], ["Hf", 0.8588, 0.0229, 0.9304], ["Hf", 0.522, 0.36, 0.6937], ["O", 0.1838, 0.3504, 0.6624], ["N", 0.2241, 0.1637, 0.7707], ["O", 0.8554, 0.331, 0.7154], ["Hf", 0.8187, 0.9579, 0.692], ["O", 0.167, 0.3471, 0.9622], ["Al", 0.5333, 0.0569, 0.8784], ["O", 0.9808, 0.0009, 0.9616], ["O", 0.8985, 0.3049, 0.8446], ["O", 0.0032, 0.4843, 0.6635], ["O", 0.216, 0.5236, 0.8414], ["O", 0.3308, 0.3343, 0.9065], ["N", 0.2592, 0.039, 0.8317], ["Hf", 0.3722, 0.5569, 0.6924], ["O", 0.7524, 0.2304, 0.7902], ["N", 0.923, 0.0531, 0.7838], ["O", 0.9932, 0.516, 0.9632], ["Hf", 0.2187, 0.3418, 0.7518], ["N", 0.9568, 0.9025, 0.8321], ["N", 0.1555, 0.2457, 0.8486], ["N", 0.4402, 0.8714, 0.8591], ["O", 0.9857, 0.1782, 0.904], ["Hf", 0.8718, 0.1825, 0.7575], ["Hf", 0.7784, 0.4345, 0.7993], ["O", 0.3839, 0.3917, 0.72], ["Hf", 0.8639, 0.5259, 0.9333], ["N", 0.6814, 0.5218, 0.7754], ["O", 0.8108, 0.6602, 0.9622], ["N", 0.3397, 0.4848, 0.7912], ["Hf", 0.4746, 0.3156, 0.9352], ["Hf", 0.4528, 0.8326, 0.9333], ["Hf", 0.6532, 0.675, 0.9329], ["O", 0.4606, 0.0025, 0.7761], ["N", 0.6373, 0.6949, 0.8369], ["O", 0.6673, 0.8296, 0.6631], ["Hf", 0.623, 0.8375, 0.871], ["Hf", 0.5614, 0.604, 0.7935], ["O", 0.4967, 0.7024, 0.7218], ["O", 0.2855, 0.8226, 0.9091], ["O", 0.2389, 0.7605, 0.8173], ["O", 0.9804, 0.9942, 0.6635], ["Hf", 0.4012, 0.9723, 0.8201], ["N", 0.487, 0.5016, 0.9585], ["N", 0.829, 0.1513, 0.6665], ["O", 0.1724, 0.8548, 0.9636], ["O", 0.1567, 0.9989, 0.8989], ["O", 0.5114, 0.0091, 0.962], ["O", 0.1973, 0.0198, 0.7166], ["O", 0.8997, 0.7911, 0.7773], ["O", 0.3372, 0.8936, 0.7201], ["Hf", 0.3205, 0.193, 0.8719], ["O", 0.5075, 0.1906, 0.719], ["O", 0.9854, 0.5817, 0.795], ["N", 0.6674, 0.3439, 0.9592], ["O", 0.9842, 0.6602, 0.7278], ["Al", 0.1703, 0.7616, 0.7393], ["O", 0.6691, 0.5174, 0.9085], ["Hf", 0.0234, 0.9861, 0.7474], ["Hf", 0.2314, 0.701, 0.867], ["Al", 0.3058, 0.9896, 0.6856], ["O", 0.3535, 0.1671, 0.6653], ["O", 0.8457, 0.8297, 0.7231], ["Hf", 0.0447, 0.3306, 0.8737], ["O", 0.767, 0.4898, 0.8409], ["O", 0.8547, 0.6623, 0.6621], ["O", 0.1798, 0.8473, 0.6632], ["O", 0.7378, 0.9887, 0.8346], ["O", 0.5891, 0.1395, 0.8411], ["O", 0.6214, 0.8084, 0.7806], ["N", 0.0058, 0.1565, 0.7232], ["Al", 0.1603, 0.8671, 0.9254], ["Hf", 0.2977, 0.4932, 0.9323], ["N", 0.4922, 0.685, 0.9064], ["Hf", 0.1099, 0.1052, 0.8139], ["Hf", 0.3461, 0.0793, 0.7505], ["N", 0.6859, 0.0229, 0.7258], ["O", 0.1871, 0.4681, 0.7161]]}, "structure_after_r2scan": {"lattice_angstrom": [[9.228, 5.328, 0.0], [-9.228, 5.328, 0.0], [0.0, 0.0, 43.812]], "sites_fractional": [["Si", 0.0037, 0.4961, 0.625], ["Si", 0.1683, 0.8335, 0.6261], ["Si", 0.9978, 0.9963, 0.6263], ["Si", 0.1717, 0.3338, 0.6247], ["Si", 0.3341, 0.6672, 0.6247], ["Si", 0.3369, 0.1651, 0.6269], ["Si", 0.5015, 0.4988, 0.6246], ["Si", 0.6665, 0.8303, 0.6253], ["Si", 0.4987, 0.9999, 0.6267], ["Si", 0.672, 0.334, 0.6271], ["Si", 0.8392, 0.6657, 0.6252], ["Si", 0.833, 0.1597, 0.6265], ["C", 0.1668, 0.6656, 0.6114], ["C", 0.3348, 0.9998, 0.6113], ["C", 0.1689, 0.1644, 0.6127], ["C", 0.3363, 0.5007, 0.6105], ["C", 0.5012, 0.8346, 0.6117], ["C", 0.5027, 0.3322, 0.6121], ["C", 0.6692, 0.6646, 0.6117], ["C", 0.833, 0.9966, 0.6108], ["C", 0.6678, 0.1652, 0.6125], ["C", 0.8368, 0.4978, 0.6111], ["C", 0.0024, 0.8335, 0.6113], ["C", 0.0011, 0.3287, 0.6115], ["Si", 0.1663, 0.6666, 0.5682], ["Si", 0.3336, 0.0001, 0.5683], ["Si", 0.167, 0.1658, 0.5687], ["Si", 0.3338, 0.5001, 0.5677], ["Si", 0.5003, 0.8342, 0.5683], ["Si", 0.5005, 0.3327, 0.5685], ["Si", 0.6673, 0.6664, 0.5682], ["Si", 0.8332, 0.9995, 0.5681], ["Si", 0.6667, 0.1663, 0.5687], ["Si", 0.8337, 0.4992, 0.5682], ["Si", 0.0005, 0.8335, 0.5683], ["Si", 0.9997, 0.332, 0.5682], ["C", 0.1667, 0.5, 0.5538], ["C", 0.3333, 0.8333, 0.5538], ["C", 0.1667, 1.0, 0.5538], ["C", 0.3333, 0.3333, 0.5538], ["C", 0.5, 0.6667, 0.5538], ["C", 0.5, 0.1667, 0.5538], ["C", 0.6667, 0.5, 0.5538], ["C", 0.8333, 0.8333, 0.5538], ["C", 0.6667, 1.0, 0.5538], ["C", 0.8333, 0.3333, 0.5538], ["C", 0.0, 0.6667, 0.5538], ["C", 0.0, 0.1667, 0.5538], ["Si", 0.1667, 0.5, 0.5106], ["Si", 0.3333, 0.8333, 0.5106], ["Si", 0.1667, 1.0, 0.5106], ["Si", 0.3333, 0.3333, 0.5106], ["Si", 0.5, 0.6667, 0.5106], ["Si", 0.5, 0.1667, 0.5106], ["Si", 0.6667, 0.5, 0.5106], ["Si", 0.8333, 0.8333, 0.5106], ["Si", 0.6667, 1.0, 0.5106], ["Si", 0.8333, 0.3333, 0.5106], ["Si", 0.0, 0.6667, 0.5106], ["Si", 0.0, 0.1667, 0.5106], ["C", 0.1667, 0.6667, 0.4962], ["C", 0.3333, 0.0, 0.4962], ["C", 0.1667, 0.1667, 0.4962], ["C", 0.3333, 0.5, 0.4962], ["C", 0.5, 0.8333, 0.4962], ["C", 0.5, 0.3333, 0.4962], ["C", 0.6667, 0.6667, 0.4962], ["C", 0.8333, 0.0, 0.4962], ["C", 0.6667, 0.1667, 0.4962], ["C", 0.8333, 0.5, 0.4962], ["C", 0.0, 0.8333, 0.4962], ["C", 0.0, 0.3333, 0.4962], ["Si", 0.1667, 0.6667, 0.4531], ["Si", 0.3333, 0.0, 0.4531], ["Si", 0.1667, 0.1667, 0.4531], ["Si", 0.3333, 0.5, 0.4531], ["Si", 0.5, 0.8333, 0.4531], ["Si", 0.5, 0.3333, 0.4531], ["Si", 0.6667, 0.6667, 0.4531], ["Si", 0.8333, 0.0, 0.4531], ["Si", 0.6667, 0.1667, 0.4531], ["Si", 0.8333, 0.5, 0.4531], ["Si", 0.0, 0.8333, 0.4531], ["Si", 0.0, 0.3333, 0.4531], ["C", 1.0, 0.5, 0.4388], ["C", 0.1667, 0.8333, 0.4388], ["C", 0.0, 0.0, 0.4388], ["C", 0.1667, 0.3333, 0.4388], ["C", 0.3333, 0.6667, 0.4388], ["C", 0.3333, 0.1667, 0.4388], ["C", 0.5, 0.5, 0.4388], ["C", 0.6667, 0.8333, 0.4388], ["C", 0.5, 1.0, 0.4388], ["C", 0.6667, 0.3333, 0.4388], ["C", 0.8333, 0.6667, 0.4388], ["C", 0.8333, 0.1667, 0.4388], ["Si", 1.0, 0.5, 0.3956], ["Si", 0.1667, 0.8333, 0.3956], ["Si", 0.0, 0.0, 0.3956], ["Si", 0.1667, 0.3333, 0.3956], ["Si", 0.3333, 0.6667, 0.3956], ["Si", 0.3333, 0.1667, 0.3956], ["Si", 0.5, 0.5, 0.3956], ["Si", 0.6667, 0.8333, 0.3956], ["Si", 0.5, 1.0, 0.3956], ["Si", 0.6667, 0.3333, 0.3956], ["Si", 0.8333, 0.6667, 0.3956], ["Si", 0.8333, 0.1667, 0.3956], ["C", 0.1667, 0.6667, 0.3812], ["C", 0.3333, 0.0, 0.3812], ["C", 0.1667, 0.1667, 0.3812], ["C", 0.3333, 0.5, 0.3812], ["C", 0.5, 0.8333, 0.3812], ["C", 0.5, 0.3333, 0.3812], ["C", 0.6667, 0.6667, 0.3812], ["C", 0.8333, 0.0, 0.3812], ["C", 0.6667, 0.1667, 0.3812], ["C", 0.8333, 0.5, 0.3812], ["C", 0.0, 0.8333, 0.3812], ["C", 0.0, 0.3333, 0.3812], ["H", 0.1667, 0.6667, 0.3568], ["H", 0.3333, 0.0, 0.3568], ["H", 0.1667, 0.1667, 0.3568], ["H", 0.3333, 0.5, 0.3568], ["H", 0.5, 0.8333, 0.3568], ["H", 0.5, 0.3333, 0.3568], ["H", 0.6667, 0.6667, 0.3568], ["H", 0.8333, 0.0, 0.3568], ["H", 0.6667, 0.1667, 0.3568], ["H", 0.8333, 0.5, 0.3568], ["H", 0.0, 0.8333, 0.3568], ["H", 0.0, 0.3333, 0.3568], ["Si", 0.9992, 0.5039, 0.0004], ["Si", 0.1663, 0.8363, 0.9999], ["Si", 0.9972, 0.0001, 0.999], ["Si", 0.1645, 0.3343, 0.9995], ["Si", 0.3296, 0.6649, 0.9995], ["Si", 0.331, 0.166, 0.0005], ["Si", 0.4938, 0.4993, 0.9986], ["Si", 0.6646, 0.8358, 0.0001], ["Si", 0.4991, 0.0021, 0.0003], ["Si", 0.6652, 0.3363, 0.9991], ["Si", 0.8292, 0.6668, 0.0002], ["Si", 0.8312, 0.1668, 1.0], ["C", 0.1658, 0.6689, 0.0143], ["C", 0.3332, 0.0012, 0.0146], ["C", 0.1637, 0.1663, 0.0136], ["C", 0.3304, 0.4995, 0.0145], ["C", 0.4982, 0.8344, 0.0138], ["C", 0.4984, 0.3349, 0.0139], ["C", 0.6627, 0.6677, 0.0135], ["C", 0.8314, 0.0009, 0.014], ["C", 0.6659, 0.169, 0.0138], ["C", 0.831, 0.5015, 0.0144], ["C", 0.9974, 0.8338, 0.0136], ["C", 0.9973, 0.334, 0.0135], ["Si", 0.1667, 0.6671, 0.0573], ["Si", 0.3335, 0.0001, 0.0575], ["Si", 0.166, 0.1665, 0.057], ["Si", 0.333, 0.4997, 0.0573], ["Si", 0.4996, 0.8333, 0.0573], ["Si", 0.4999, 0.334, 0.0571], ["Si", 0.6655, 0.6666, 0.0571], ["Si", 0.833, 0.0, 0.0573], ["Si", 0.6665, 0.1673, 0.0573], ["Si", 0.8327, 0.5001, 0.0574], ["Si", 0.9995, 0.8333, 0.0571], ["Si", 0.9995, 0.3333, 0.0571], ["C", 0.1667, 0.5, 0.0717], ["C", 0.3333, 0.8333, 0.0717], ["C", 0.1667, 1.0, 0.0717], ["C", 0.3333, 0.3333, 0.0717], ["C", 0.5, 0.6667, 0.0717], ["C", 0.5, 0.1667, 0.0717], ["C", 0.6667, 0.5, 0.0717], ["C", 0.8333, 0.8333, 0.0717], ["C", 0.6667, 1.0, 0.0717], ["C", 0.8333, 0.3333, 0.0717], ["C", 0.0, 0.6667, 0.0717], ["C", 0.0, 0.1667, 0.0717], ["Si", 0.1667, 0.5, 0.1149], ["Si", 0.3333, 0.8333, 0.1149], ["Si", 0.1667, 1.0, 0.1149], ["Si", 0.3333, 0.3333, 0.1149], ["Si", 0.5, 0.6667, 0.1149], ["Si", 0.5, 0.1667, 0.1149], ["Si", 0.6667, 0.5, 0.1149], ["Si", 0.8333, 0.8333, 0.1149], ["Si", 0.6667, 1.0, 0.1149], ["Si", 0.8333, 0.3333, 0.1149], ["Si", 0.0, 0.6667, 0.1149], ["Si", 0.0, 0.1667, 0.1149], ["C", 0.1667, 0.6667, 0.1293], ["C", 0.3333, 0.0, 0.1293], ["C", 0.1667, 0.1667, 0.1293], ["C", 0.3333, 0.5, 0.1293], ["C", 0.5, 0.8333, 0.1293], ["C", 0.5, 0.3333, 0.1293], ["C", 0.6667, 0.6667, 0.1293], ["C", 0.8333, 0.0, 0.1293], ["C", 0.6667, 0.1667, 0.1293], ["C", 0.8333, 0.5, 0.1293], ["C", 0.0, 0.8333, 0.1293], ["C", 0.0, 0.3333, 0.1293], ["Si", 0.1667, 0.6667, 0.1724], ["Si", 0.3333, 0.0, 0.1724], ["Si", 0.1667, 0.1667, 0.1724], ["Si", 0.3333, 0.5, 0.1724], ["Si", 0.5, 0.8333, 0.1724], ["Si", 0.5, 0.3333, 0.1724], ["Si", 0.6667, 0.6667, 0.1724], ["Si", 0.8333, 0.0, 0.1724], ["Si", 0.6667, 0.1667, 0.1724], ["Si", 0.8333, 0.5, 0.1724], ["Si", 0.0, 0.8333, 0.1724], ["Si", 0.0, 0.3333, 0.1724], ["C", 1.0, 0.5, 0.1867], ["C", 0.1667, 0.8333, 0.1867], ["C", 0.0, 0.0, 0.1867], ["C", 0.1667, 0.3333, 0.1867], ["C", 0.3333, 0.6667, 0.1867], ["C", 0.3333, 0.1667, 0.1867], ["C", 0.5, 0.5, 0.1867], ["C", 0.6667, 0.8333, 0.1867], ["C", 0.5, 1.0, 0.1867], ["C", 0.6667, 0.3333, 0.1867], ["C", 0.8333, 0.6667, 0.1867], ["C", 0.8333, 0.1667, 0.1867], ["Si", 1.0, 0.5, 0.2299], ["Si", 0.1667, 0.8333, 0.2299], ["Si", 0.0, 0.0, 0.2299], ["Si", 0.1667, 0.3333, 0.2299], ["Si", 0.3333, 0.6667, 0.2299], ["Si", 0.3333, 0.1667, 0.2299], ["Si", 0.5, 0.5, 0.2299], ["Si", 0.6667, 0.8333, 0.2299], ["Si", 0.5, 1.0, 0.2299], ["Si", 0.6667, 0.3333, 0.2299], ["Si", 0.8333, 0.6667, 0.2299], ["Si", 0.8333, 0.1667, 0.2299], ["C", 0.1667, 0.6667, 0.2443], ["C", 0.3333, 0.0, 0.2443], ["C", 0.1667, 0.1667, 0.2443], ["C", 0.3333, 0.5, 0.2443], ["C", 0.5, 0.8333, 0.2443], ["C", 0.5, 0.3333, 0.2443], ["C", 0.6667, 0.6667, 0.2443], ["C", 0.8333, 0.0, 0.2443], ["C", 0.6667, 0.1667, 0.2443], ["C", 0.8333, 0.5, 0.2443], ["C", 0.0, 0.8333, 0.2443], ["C", 0.0, 0.3333, 0.2443], ["H", 0.1667, 0.6667, 0.2687], ["H", 0.3333, 0.0, 0.2687], ["H", 0.1667, 0.1667, 0.2687], ["H", 0.3333, 0.5, 0.2687], ["H", 0.5, 0.8333, 0.2687], ["H", 0.5, 0.3333, 0.2687], ["H", 0.6667, 0.6667, 0.2687], ["H", 0.8333, 0.0, 0.2687], ["H", 0.6667, 0.1667, 0.2687], ["H", 0.8333, 0.5, 0.2687], ["H", 0.0, 0.8333, 0.2687], ["H", 0.0, 0.3333, 0.2687], ["O", 0.3373, 0.167, 0.9633], ["N", 0.4902, 0.1752, 0.9003], ["N", 0.8009, 0.8403, 0.9], ["Al", 0.8155, 0.6529, 0.7448], ["Hf", 0.8698, 0.5236, 0.6901], ["Hf", 0.5095, 0.8512, 0.7465], ["O", 0.7029, 0.5153, 0.7153], ["N", 0.0586, 0.3588, 0.7718], ["Hf", 0.685, 0.1869, 0.9324], ["Al", 0.7573, 0.1527, 0.8275], ["Hf", 0.0181, 0.3062, 0.6914], ["O", 0.271, 0.6851, 0.7589], ["N", 0.3344, 0.6617, 0.9606], ["O", 0.1699, 0.8751, 0.7685], ["O", 0.4918, 0.4906, 0.6629], ["N", 0.452, 0.3769, 0.8445], ["O", 0.8381, 0.3516, 0.9095], ["O", 0.3355, 0.6652, 0.6617], ["O", 0.9908, 0.7167, 0.9128], ["Hf", 0.1792, 0.5475, 0.7933], ["Hf", 0.0562, 0.7824, 0.81], ["O", 0.1708, 0.5127, 0.898], ["N", 0.682, 0.3411, 0.667], ["Al", 0.7979, 0.8848, 0.8087], ["Al", 0.3081, 0.4123, 0.8318], ["Hf", 0.6696, 0.1526, 0.6934], ["O", 0.4906, 0.012, 0.6651], ["O", 0.666, 0.8403, 0.9608], ["O", 0.0653, 0.7287, 0.8568], ["O", 0.8202, 0.1534, 0.9614], ["N", 0.6523, 0.0088, 0.905], ["Hf", 0.6332, 0.5246, 0.8625], ["Hf", 0.9805, 0.8484, 0.8772], ["Hf", 0.8625, 0.0208, 0.9301], ["Hf", 0.5227, 0.3558, 0.6935], ["O", 0.1822, 0.348, 0.6622], ["N", 0.2243, 0.155, 0.7702], ["O", 0.8555, 0.3265, 0.7146], ["Hf", 0.816, 0.9479, 0.6918], ["O", 0.1667, 0.3431, 0.9624], ["Al", 0.5371, 0.0538, 0.8785], ["O", 0.9818, 0.9983, 0.9617], ["O", 0.9007, 0.3009, 0.8443], ["O", 0.0035, 0.4817, 0.6632], ["O", 0.2204, 0.5184, 0.8412], ["O", 0.3337, 0.332, 0.9064], ["N", 0.2658, 0.0374, 0.8316], ["Hf", 0.369, 0.5509, 0.6916], ["O", 0.7561, 0.2233, 0.7903], ["N", 0.9233, 0.0426, 0.7835], ["O", 0.9941, 0.5139, 0.9634], ["Hf", 0.224, 0.3367, 0.7516], ["N", 0.9606, 0.896, 0.8319], ["N", 0.1593, 0.2408, 0.8483], ["N", 0.4442, 0.868, 0.8592], ["O", 0.9894, 0.1743, 0.9034], ["Hf", 0.875, 0.1749, 0.7581], ["Hf", 0.782, 0.4261, 0.8011], ["O", 0.3866, 0.3903, 0.7198], ["Hf", 0.8643, 0.5219, 0.9335], ["N", 0.6877, 0.5133, 0.7762], ["O", 0.8115, 0.6569, 0.9623], ["N", 0.3431, 0.4773, 0.7909], ["Hf", 0.4754, 0.312, 0.9356], ["Hf", 0.4549, 0.8287, 0.9336], ["Hf", 0.6548, 0.6713, 0.9335], ["O", 0.4651, 0.9975, 0.7761], ["N", 0.6446, 0.6939, 0.8368], ["O", 0.6655, 0.8255, 0.6626], ["Hf", 0.6249, 0.833, 0.8711], ["Hf", 0.5661, 0.596, 0.794], ["O", 0.4968, 0.6999, 0.7203], ["O", 0.2877, 0.818, 0.909], ["O", 0.2438, 0.7557, 0.8176], ["O", 0.9783, 0.9895, 0.6633], ["Hf", 0.4045, 0.9674, 0.8201], ["N", 0.4871, 0.4975, 0.9585], ["N", 0.8289, 0.1464, 0.6664], ["O", 0.1747, 0.8512, 0.9634], ["O", 0.1582, 0.9938, 0.8987], ["O", 0.5121, 0.0055, 0.9621], ["O", 0.1985, 0.0121, 0.7166], ["O", 0.9047, 0.7828, 0.777], ["O", 0.339, 0.888, 0.7201], ["Hf", 0.3255, 0.1893, 0.872], ["O", 0.5051, 0.183, 0.7183], ["O", 0.9878, 0.5721, 0.796], ["N", 0.6684, 0.3409, 0.9592], ["O", 0.9869, 0.6542, 0.7282], ["Al", 0.1734, 0.755, 0.7394], ["O", 0.6699, 0.5129, 0.9091], ["Hf", 0.0243, 0.9791, 0.7467], ["Hf", 0.2359, 0.6967, 0.867], ["Al", 0.3076, 0.9854, 0.6855], ["O", 0.3539, 0.1638, 0.6651], ["O", 0.8474, 0.822, 0.7228], ["Hf", 0.0484, 0.3262, 0.873], ["O", 0.7723, 0.4918, 0.842], ["O", 0.8543, 0.6585, 0.6621], ["O", 0.1803, 0.8453, 0.6629], ["O", 0.74, 0.9834, 0.8346], ["O", 0.5924, 0.1356, 0.8412], ["O", 0.622, 0.7972, 0.7803], ["N", 0.0073, 0.1493, 0.7232], ["Al", 0.1624, 0.8621, 0.9253], ["Hf", 0.2963, 0.4875, 0.9324], ["N", 0.4932, 0.6806, 0.9063], ["Hf", 0.1128, 0.0996, 0.8136], ["Hf", 0.3481, 0.0719, 0.7505], ["N", 0.6881, 0.0174, 0.7256], ["O", 0.1862, 0.4614, 0.716]]}, "definitions": "The barrier for holes is the channel's valence edge less the insulator's, and that for electrons is the insulator's conduction edge less the channel's. By our own rule, the glass's valence edge passes over one filled level for every 20 anions, which in oxides usually puts it 0.2 to 0.7 eV under the highest, and with nitrogen can put it further. Its conduction edge passes over up to as many empty levels that are spread over fewer than ten atoms.", "run_times": ["r²SCAN and HSE06 on the channel's crystal (8 atoms): 8 s on 16 vCPUs (Intel Xeon).", "melt, quench and vibrations of the glass with PET-MAD, 6 runs (106 atoms): 945 to 2,847 s each on 4 vCPUs (AMD EPYC, Intel Xeon).", "r²SCAN relaxation of the glass in the DFT code, 6 runs (106 atoms): 215 to 670 s each on 16 vCPUs (AMD EPYC, Intel Xeon).", "levels of the glass in the DFT code, once with HSE06 and twice with dielectric-dependent PBE0, 6 runs (106 atoms): 436 to 1,176 s each on 16 vCPUs (AMD EPYC, Intel Xeon).", "melt and quench of the insulator on the channel with PET-MAD, 10 runs (279 atoms): 593 to 1,929 s each on 16 vCPUs (AMD EPYC, Intel Xeon).", "r²SCAN relaxation of the stack in the DFT code, 10 runs (375 atoms): 245 to 558 s each on 16 vCPUs (AMD EPYC, Intel Xeon)."]}